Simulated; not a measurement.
{"material": "amorphous B₆₈H₃₂ at 1.469 g/cm³", "family": "covalent amorphous films", "design": {"base": "B", "second": "H", "second_percent": 32, "third": null, "third_percent": 0, "fourth": null, "fourth_percent": 0, "packing": 72}, "nominal_atomic_percent": {"B": 68.0, "H": 32.0}, "method": "One cell of this glass, which learned potentials quenched from the melt and DFT then relaxed. One cell's values scatter about the glass's. Springs hindered gas molecules from forming while it was hot, and where there is Si they also hinder any O from bonding to C or H. The density is an input. So fast a quench leaves far more dangling bonds than a real film has, and the composition may really crystallise or unmix. VASP then calculated the cells in r²SCAN+rVV10 at one k-point, without spin. A cell counts as relaxed if no force is over 0.15 eV/Å. A learned potential proposes how the ions follow a strain or a field, and directions in which it slides are pinned. That can leave one cell's modulus a fifth too high. The moduli are Voigt's averages, an upper bound. Neighbours are counted within 0.4 Å of the sum of their covalent radii but not across four-membered rings, and their means are over the atoms other than hydrogen. The mean bond length averages each kind of bond's median, and leaves out bonds to hydrogen. The formation energy is from the elements' crystals and molecules, whose runs had their own cutoff and k-meshes, with no correction. The electrons' responses are plain r²SCAN's. The spectrum is of independent electrons on a finer mesh, with the empty bands raised by HSE06's shift. The index is at 633 nm, from ε∞ in a finite field, with that spectrum's dispersion. A defect's absorption can pull a cell's index below √ε∞.", "check_against_measurements": {"summary": "Against measurements on deposited films, at their measured densities, this method's mean error, and its root-mean-square error in a change, were: Young's modulus 15% high and 31% (9 cases, and 4 with no value); index 31% high and 76% (10 cases, and 7 with no value); dielectric constant κ 4% low and 23% (13 cases, and 1 with no value). Over amorphous materials of all sorts, they were 1% high and 2% for 50 bond lengths, and 1% high and 13% for 53 coordination numbers. The index did no better than predicting no change. No formation energy or thermal conductivity was compared.", "properties": {"Young's modulus": {"bar": "missed, with an error in a change of 31%, against a bar of 22% and 143% for predicting no change", "least_change_taken_as_resolved": "37%"}, "dielectric constant κ": {"bar": "missed, with an error in a change of 23%, against a bar of 15% and 40% for predicting no change", "least_change_taken_as_resolved": "27%"}, "mean bond length": {"bar": "missed, with an error in a change of 2.7% among films, against a bar of 2% and 22% for predicting no change", "least_change_taken_as_resolved": "4%"}, "mean coordination number": {"bar": "missed, with an error in a change of 13% (15% among films), against a bar of 10% and 69% for predicting no change", "least_change_taken_as_resolved": "17%"}}, "failed": {"refractive index": "an error in a change of 76%, against a bar of 3.5% and 18% for predicting no change"}}, "atoms_in_the_cell": {"B": 87, "H": 41}, "density_g_per_cm3": 1.469, "youngs_modulus_gpa": 96.413, "mean_coordination": 6.0, "mean_bond_length_angstrom": 1.788, "formation_energy_ev_per_atom": 0.074, "pressure_gpa": -1.158, "bulk_modulus_gpa": 52.706, "shear_modulus_gpa": 40.336, "failures": [], "structure_from_the_learned_potential": {"cubic_cell_side_angstrom": 10.353, "positions_angstrom": {"B": [[9.998, 2.943, 1.36], [3.121, 0.559, 1.809], [7.635, 8.204, 8.791], [9.411, 6.928, 10.273], [2.446, 9.817, 4.364], [8.337, 4.125, 9.588], [7.575, 3.459, 8.183], [0.742, 6.284, 0.146], [2.048, 1.188, 4.505], [5.757, 3.723, 8.13], [8.202, 5.112, 2.532], [5.213, 1.659, 9.329], [6.392, 9.371, 8.324], [9.212, 8.436, 7.548], [2.075, 1.807, 2.726], [6.523, 5.908, 7.081], [6.761, 0.606, 8.846], [3.293, 8.618, 7.709], [0.341, 1.5, 1.997], [0.487, 1.47, 3.734], [10.196, 7.254, 1.454], [4.048, 6.486, 4.94], [1.875, 8.528, 8.874], [9.568, 6.168, 2.723], [4.091, 4.961, 4.126], [1.969, 1.613, 9.74], [2.664, 8.559, 0.146], [3.521, 6.176, 9.172], [6.795, 6.745, 9.32], [7.975, 1.648, 8.098], [3.385, 0.69, 3.512], [4.836, 8.681, 8.591], [9.226, 8.463, 9.399], [2.463, 7.083, 8.043], [8.502, 9.619, 6.355], [1.316, 9.209, 3.203], [0.533, 2.414, 8.81], [7.712, 9.591, 9.9], [10.125, 10.325, 2.952], [9.928, 3.42, 9.96], [5.437, 6.219, 3.656], [4.856, 3.754, 5.127], [8.067, 5.787, 10.137], [7.534, 4.372, 0.885], [1.663, 1.011, 1.025], [8.489, 3.462, 2.11], [5.056, 7.131, 9.49], [3.421, 9.51, 9.202], [4.962, 6.489, 6.504], [4.465, 8.619, 10.344], [5.666, 4.334, 3.705], [9.744, 10.152, 9.921], [7.102, 0.179, 7.047], [10.0, 4.386, 2.538], [3.06, 9.471, 2.789], [1.291, 3.002, 10.332], [0.828, 10.323, 4.517], [8.527, 2.929, 0.481], [0.438, 5.692, 1.665], [6.449, 2.266, 8.459], [7.349, 8.56, 7.09], [3.654, 7.074, 0.33], [6.69, 7.274, 6.15], [7.09, 5.308, 3.889], [4.232, 7.152, 7.895], [6.966, 6.939, 4.455], [0.265, 10.308, 1.098], [8.329, 0.891, 9.665], [1.974, 9.592, 1.319], [0.757, 0.547, 8.697], [9.567, 1.28, 8.517], [2.114, 7.008, 9.801], [5.416, 7.511, 5.016], [8.408, 6.656, 1.418], [2.414, 0.43, 8.541], [6.685, 4.007, 5.116], [0.256, 9.161, 8.6], [0.43, 8.765, 1.936], [7.662, 5.705, 5.646], [8.843, 0.915, 6.805], [0.712, 4.407, 0.626], [3.906, 5.014, 5.874], [7.078, 4.315, 6.853], [9.765, 5.294, 9.483], [5.389, 4.536, 6.629], [3.648, 1.163, 9.093], [10.065, 10.028, 7.03]], "H": [[3.216, 4.766, 3.343], [10.17, 5.36, 8.362], [4.578, 2.614, 5.285], [5.129, 9.184, 0.797], [2.909, 4.787, 6.475], [5.122, 8.648, 4.838], [4.085, 0.83, 1.172], [4.462, 1.074, 3.816], [7.549, 7.439, 1.661], [3.071, 7.133, 4.784], [2.381, 2.955, 2.63], [3.193, 9.181, 6.68], [2.279, 1.896, 5.428], [7.675, 7.716, 3.903], [5.423, 2.164, 0.048], [2.892, 9.169, 5.23], [5.282, 6.657, 2.561], [8.022, 2.716, 2.907], [8.85, 5.67, 5.766], [1.765, 6.562, 7.23], [8.994, 10.038, 3.202], [9.081, 1.687, 5.939], [9.65, 7.427, 7.09], [6.353, 4.306, 0.91], [8.552, 9.413, 5.188], [6.277, 0.606, 6.297], [7.312, 9.384, 0.645], [8.045, 1.709, 0.329], [10.169, 2.29, 4.26], [0.897, 3.008, 7.84], [3.456, 4.985, 9.134], [5.321, 4.386, 9.011], [9.686, 6.585, 3.821], [3.718, 6.558, 1.402], [3.217, 1.117, 7.754], [0.247, 4.056, 3.505], [6.933, 5.93, 8.269], [3.779, 8.541, 2.688], [0.44, 10.012, 5.835], [7.319, 2.991, 5.105], [5.692, 3.637, 2.748]]}}, "structure_relaxed_by_dft": {"cubic_cell_side_angstrom": 10.353, "positions_angstrom": {"B": [[9.989, 2.984, 1.357], [3.198, 0.613, 1.759], [7.573, 8.342, 8.864], [9.404, 6.92, 10.295], [2.513, 9.813, 4.28], [8.316, 4.153, 9.656], [7.514, 3.493, 8.288], [0.754, 6.259, 0.151], [2.034, 1.14, 4.47], [5.829, 3.914, 8.154], [8.231, 5.114, 2.614], [4.978, 1.819, 9.34], [6.292, 9.55, 8.468], [9.03, 8.45, 7.677], [2.128, 1.834, 2.721], [6.812, 5.971, 6.755], [6.697, 0.732, 8.963], [3.226, 8.681, 7.648], [0.412, 1.552, 1.947], [0.499, 1.434, 3.682], [10.231, 7.234, 1.449], [4.178, 6.471, 4.717], [1.847, 8.547, 8.892], [9.623, 6.148, 2.735], [4.105, 4.887, 4.067], [1.876, 1.574, 9.657], [2.684, 8.566, 0.123], [3.517, 6.21, 9.073], [6.786, 6.662, 9.305], [7.867, 1.768, 8.216], [3.422, 0.74, 3.503], [4.768, 8.766, 8.519], [9.12, 8.476, 9.491], [2.44, 7.136, 7.986], [8.429, 9.705, 6.487], [1.496, 9.162, 3.057], [0.485, 2.45, 8.864], [7.569, 9.709, 9.971], [10.075, 0.08, 2.818], [9.883, 3.442, 9.985], [5.492, 6.0, 3.586], [4.811, 3.723, 5.174], [8.047, 5.813, 10.149], [7.542, 4.42, 0.962], [1.736, 1.082, 1.014], [8.506, 3.462, 2.164], [5.064, 7.223, 9.342], [3.377, 9.552, 9.179], [4.953, 6.541, 6.367], [4.446, 8.649, 10.277], [5.678, 4.218, 3.723], [9.719, 10.199, 9.971], [7.01, 0.307, 7.162], [10.03, 4.389, 2.574], [3.215, 9.545, 2.732], [1.081, 2.798, 0.182], [0.813, 10.221, 4.348], [8.493, 2.965, 0.525], [0.516, 5.653, 1.705], [6.304, 2.388, 8.619], [7.165, 8.699, 7.215], [3.711, 7.091, 0.264], [6.438, 7.533, 6.243], [7.135, 5.154, 3.972], [4.232, 7.23, 7.778], [7.305, 6.644, 5.044], [0.287, 10.339, 1.093], [8.291, 0.965, 9.772], [2.068, 9.605, 1.301], [0.637, 0.526, 8.58], [9.47, 1.341, 8.571], [2.123, 7.02, 9.79], [5.618, 7.425, 4.794], [8.436, 6.635, 1.457], [2.315, 0.361, 8.466], [6.674, 3.719, 5.113], [0.176, 9.087, 8.74], [0.489, 8.785, 1.882], [7.859, 5.027, 5.568], [8.72, 0.992, 6.912], [0.721, 4.398, 0.603], [3.936, 5.116, 5.824], [6.999, 4.241, 6.869], [9.796, 5.287, 9.501], [5.407, 4.642, 6.578], [3.523, 1.112, 9.066], [9.859, 10.173, 7.471]], "H": [[3.172, 4.639, 3.378], [10.132, 5.344, 8.359], [4.429, 2.626, 5.405], [5.118, 9.228, 0.702], [2.919, 4.935, 6.407], [5.45, 8.513, 4.328], [4.166, 0.822, 1.102], [4.489, 1.125, 3.852], [7.622, 7.458, 1.741], [3.257, 7.176, 4.467], [2.42, 2.977, 2.629], [3.069, 9.305, 6.662], [2.22, 1.78, 5.458], [8.277, 7.298, 4.827], [5.131, 2.483, 10.341], [2.898, 9.08, 5.106], [5.521, 6.457, 2.492], [8.07, 2.681, 2.948], [9.038, 4.893, 5.692], [1.739, 6.606, 7.186], [8.925, 10.222, 3.06], [9.091, 1.739, 6.064], [9.451, 7.481, 7.125], [6.357, 4.341, 0.987], [8.512, 9.455, 5.332], [6.197, 0.737, 6.404], [7.186, 9.508, 0.722], [7.963, 1.741, 0.456], [10.107, 2.157, 4.259], [0.834, 3.052, 7.889], [3.486, 5.023, 9.025], [5.439, 4.688, 8.965], [9.792, 6.616, 3.811], [3.843, 6.531, 1.302], [3.067, 1.06, 7.689], [0.287, 4.049, 3.538], [7.148, 6.1, 7.986], [4.008, 8.677, 2.596], [0.213, 9.782, 5.283], [7.067, 2.597, 5.007], [5.729, 3.466, 2.803]]}}, "run_times": ["melt and quenches on learned NEPs in LAMMPS, and an anneal on PET-MAD-S 1.6, 6 runs (128 atoms): 4,675 to 6,963 s each on 4 vCPUs (AMD EPYC).", "r²SCAN+rVV10 relaxation in VASP, 5 runs (128 atoms): 618 to 1,333 s each on 16 vCPUs (AMD EPYC, Intel Xeon).", "r²SCAN response to a field in VASP, 3 runs (128 atoms): 707 to 1,376 s each on 16 vCPUs (AMD EPYC).", "r²SCAN+rVV10 force constants in VASP, 3 runs (128 atoms): 551 to 590 s each on 16 vCPUs (AMD EPYC, Intel Xeon).", "r²SCAN+rVV10 elastic constants in VASP, 5 runs (128 atoms): 663 to 1,547 s each on 16 vCPUs (AMD EPYC, Intel Xeon).", "HSE06 levels in VASP, 3 runs (128 atoms): 53 to 78 s each on 16 vCPUs (AMD EPYC).", "r²SCAN optical spectrum in VASP, 3 runs (128 atoms): 180 to 259 s each on 16 vCPUs (AMD EPYC, Intel Xeon)."]}